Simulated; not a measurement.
{"material": "amorphous Ca₃₆Al₃₃Si₃₁ oxide", "nominal_atomic_percent": {"Al": 13.33, "Ca": 14.55, "O": 59.6, "Si": 12.53}, "how_its_cells_were_made": "The learned potential PET-MAD-S 1.6 cooled 6 melts of about 103 atoms (starting temperature 3900 to 4100 K) at 86 to 91 K/ps, with its pressure corrected to DFT's, to 45% of their starting temperature, and then to 300 K in a few ps. VASP, in r²SCAN+rVV10 without spin, then relaxed each glass's atoms and volume at 0 K. Springs kept the hot anions from pairing. So fast a quench leaves more disorder than a real glass has, and the composition may really crystallise or unmix.", "cell": "Number 4 of 6. One cell's values scatter about the glass's.", "atoms_in_the_cell": {"Al": 14, "Ca": 15, "O": 62, "Si": 13}, "structure": {"method": "A learned potential's quench, last relaxed in r²SCAN+rVV10 by our DFT code.", "cubic_cell_side_angstrom": 11.028, "positions_angstrom": {"Al": [[4.56, 4.96, 2.05], [7.3, 5.39, 6.5], [9.17, 3.63, 6.8], [3.54, 6.38, 8.49], [6.08, 1.91, 2.48], [2.47, 8.54, 9.17], [2.04, 4.66, 10.92], [3.86, 9.5, 6.14], [3.21, 7.86, 3.45], [7.95, 0.14, 7.69], [9.09, 5.41, 4.01], [9.11, 7.88, 2.07], [5.4, 3.91, 4.66], [0.5, 2.44, 0.88]], "Ca": [[8.71, 10.18, 4.26], [4.11, 7.59, 0.64], [8.11, 7.71, 9.47], [5.37, 9.99, 8.94], [4.28, 10.48, 2.68], [5.6, 2.82, 8.16], [0.24, 6.25, 7.35], [9.44, 4.61, 9.96], [3.12, 1.57, 5.63], [1.3, 2.98, 8.21], [1.69, 4.86, 3.82], [7.14, 1.08, 10.83], [0.92, 9.55, 0.98], [6.21, 7.38, 3.77], [3.88, 2.43, 0.11]], "O": [[7.71, 2.03, 1.9], [10.47, 10.14, 10.39], [11.0, 1.09, 3.93], [0.46, 5.38, 0.14], [8.32, 6.72, 3.18], [4.76, 0.07, 5.95], [10.2, 6.78, 9.45], [1.74, 7.24, 4.04], [8.94, 5.12, 5.77], [1.54, 7.71, 10.51], [5.42, 3.57, 2.9], [7.31, 5.58, 9.7], [6.8, 9.87, 10.75], [9.85, 2.84, 0.66], [9.53, 2.21, 5.85], [5.68, 8.76, 1.87], [5.7, 2.44, 5.6], [3.1, 4.46, 1.29], [5.93, 3.34, 10.44], [9.13, 3.92, 3.12], [7.48, 0.4, 5.99], [7.91, 4.41, 0.82], [2.06, 9.86, 5.78], [5.55, 5.62, 0.77], [2.57, 10.01, 10.33], [1.06, 3.01, 2.53], [0.37, 9.5, 7.98], [10.37, 8.59, 3.36], [2.91, 5.09, 9.51], [0.02, 8.09, 5.83], [7.57, 9.41, 7.85], [1.7, 4.86, 6.34], [3.67, 4.11, 4.91], [0.91, 0.8, 1.48], [4.21, 8.78, 4.52], [2.7, 1.04, 3.5], [6.72, 0.9, 8.65], [6.11, 0.69, 3.76], [1.06, 1.78, 6.28], [1.55, 2.97, 10.64], [10.5, 7.63, 1.01], [7.31, 8.71, 5.22], [10.34, 4.06, 8.02], [9.56, 0.48, 8.3], [6.34, 5.3, 5.03], [10.5, 10.66, 5.85], [8.2, 9.54, 2.16], [3.18, 10.0, 8.01], [7.86, 7.66, 0.68], [3.42, 3.08, 7.29], [2.17, 7.34, 7.89], [4.15, 6.4, 2.96], [5.25, 8.68, 6.99], [4.29, 5.53, 7.14], [5.19, 1.11, 1.25], [7.5, 3.87, 7.39], [7.28, 6.96, 7.25], [10.74, 6.0, 4.14], [4.14, 7.77, 9.47], [3.81, 1.17, 9.31], [2.86, 8.83, 2.05], [1.14, 0.7, 8.92]], "Si": [[0.15, 6.93, 10.75], [3.25, 4.48, 6.48], [2.67, 0.08, 9.14], [6.06, 0.86, 5.38], [0.17, 7.54, 4.26], [6.6, 4.78, 10.88], [6.83, 8.44, 6.72], [7.07, 9.03, 1.08], [10.79, 10.72, 8.97], [0.6, 9.56, 6.35], [8.69, 3.31, 1.73], [1.24, 1.43, 2.97], [10.78, 1.27, 5.55]]}}, "density": {"method": "The volume that VASP's r²SCAN+rVV10 gave after the learned potential's quench.", "known_error": "It was 4% from the measured density (root mean square) in 45 oxide glasses and dense films.", "g_per_cm3": 2.89}, "thermal_conductivity": {"method": "Calculated by the harmonic theory of Allen and Feldman, in r²SCAN+rVV10 without spin, by our plane-wave PAW DFT code. That relaxed the cell's atoms again at its volume, to 0.003 eV/Å, and found its force constants by perturbation theory, at 500 eV and Γ. They were interpolated to 4×4×4 wavevectors, with the long-ranged forces of the Born charges. A mode's diffusivity sums its couplings to the others by the heat flux, and we gave that sum's delta function a Gaussian's standard deviation of 1.2 meV, which is four spacings of the lower half of the modes. The modes have Bose–Einstein statistics, and the structure is frozen at every temperature. Anharmonicity, the long free paths of sound waves, any electrons' heat and a film's interfaces are left out.", "known_error": "It usually reads low, and it failed its check on films. For about 55 bulk oxide glasses at room temperature, it gave a median 0.8 of the measured value, and 0.65 to 1.1 for eight in ten. About a quarter of those were measured as diffusivities, which we multiplied by our own heat capacities. For 19 oxide and nitride films the median was 0.8 too, but that range was 0.5 to 1.6, and it predicted the changes between one laboratory's films no better than assuming none. In–Zn and In–Ga–Zn oxides read 0.45 to 0.75, and no oxide of Hf or Zr could be checked. Other temperatures are nearly unchecked, and the cold values can be much lower still, as Si₃N₄'s was at 100 K.", "at_300_k_w_per_m_k": 0.969, "along_x_y_and_z_at_300_k_w_per_m_k": [0.987, 0.957, 0.963], "by_temperature_w_per_m_k": {"100 K": 0.494, "150 K": 0.692, "200 K": 0.82, "250 K": 0.908, "300 K": 0.969, "400 K": 1.05, "500 K": 1.09, "600 K": 1.12}}, "dielectric_response": {"method": "Perturbation theory in r²SCAN+rVV10 by our DFT code, on a shifted 2×2×2 mesh, with the ions' part from the harmonic modes at Γ. One soft mode can dominate that part in a cell.", "known_error": "These weren't themselves checked against measurements. In 356 oxide cells both constants were a median 2% above those of a method in VASP, whose static constant erred by about 25% against measured oxides. That one was 1.6 to 1.8 times too high for five of nine films with much La or Zr, and only 0.4 to 0.6 of the four highest measured constants, those of Nb₂O₅, SrTa₂O₆, LaLuO₃ and a bismuth borate.", "electronic_dielectric_constant": 2.72, "static_dielectric_constant": 8.72, "mean_born_charges_e": {"Al": 2.64, "Ca": 2.35, "O": -1.79, "Si": 3.0}}, "run_times": ["r²SCAN+rVV10 relaxation, perturbation theory with a field and Allen–Feldman sums in our DFT code (104 atoms): 501 s on 16 vCPUs (AMD EPYC)."]}